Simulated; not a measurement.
{"formula": "SrCr2P2", "space_group": "I4/mmm", "property": "magnetic ordering temperature, exchange couplings and magnons", "method": {"name": "r²SCAN linear response, with a classical Monte Carlo", "program": "The DFT code and UppASD 6.0.2"}, "notes": ["These values belong to the calculated collinear order, which may well not be the real one, and another order would have others.", "The spins are turned slightly, with all the electrons free to relax, and the energy is mapped on E = −Σ J e·e over pairs of unit vectors, so a positive J favours parallel spins.", "The Curie–Weiss temperature is much rougher than an ordering temperature, and can have the wrong sign where couplings compete.", "A coupling's neighbours are the number of such pairs that an atom of its first site has, on average.", "The remaining notes are on the crystal's structure and ground state.", "r²SCAN can give a metal moments that are too large, or that the real one lacks, and can choose the wrong order.", "r²SCAN's large moments on Cr made several metals' volumes over 5% too large in our tests."], "caution": "Some of these results are doubtful; see the notes after them.", "values": {"neel_temperature_K": 833, "mean_field_temperature_K": 1240, "curie_weiss_temperature_K": 574, "model_keeps_the_order": true, "magnon_bandwidth_meV": 505, "fastest_magnon_speed_km_per_s": 39, "slowest_magnon_speed_km_per_s": 30, "mean_spins_with_what_they_induce_μB": {"Cr": 2.92}, "chief_couplings": [{"pair": "Cr–Cr", "distance_Å": 2.8, "neighbours": 4, "spins": "opposed", "J_meV": -16.3}, {"pair": "Cr–Cr", "distance_Å": 3.96, "neighbours": 4, "spins": "parallel", "J_meV": 77.5}, {"pair": "Cr–Cr", "distance_Å": 5.6, "neighbours": 4, "spins": "parallel", "J_meV": -21.5}, {"pair": "Cr–Cr", "distance_Å": 6.03, "neighbours": 2, "spins": "parallel", "J_meV": 4.8}, {"pair": "Cr–Cr", "distance_Å": 7.21, "neighbours": 4, "spins": "parallel", "J_meV": 3.7}, {"pair": "Cr–Cr", "distance_Å": 7.21, "neighbours": 4, "spins": "parallel", "J_meV": 0.1}, {"pair": "Cr–Cr", "distance_Å": 7.91, "neighbours": 4, "spins": "parallel", "J_meV": -5.0}]}, "structure": {"cell": {"a": 3.957, "c": 12.054}, "sites": [["Sr", "2a", 0, 0, 0], ["Cr", "4d", 0, 0.5, 0.25], ["P", "4e", 0, 0, 0.3611]], "relaxed_in": "r²SCAN", "starting_structure": "a calculated one, made by putting other elements into a structure from the Materials Project or the Crystallography Open Database and relaxing it with the learned potential PET-OMat"}, "ground_state": {"method": "r²SCAN", "program": "dft", "energy_above_hull_meV_per_atom": 0, "magnetic_order": "antiferromagnetic"}, "notes_on_the_results": {"notes": ["In this calculation it is a metal.", "All of one atom's couplings add up to: Cr +321 meV. In such a sum each counts as positive where it favours this order. The model fades them out between 12 and 24 Å, and each sum is of the faded ones, though the chief couplings are given whole. In the model, parallel spins lie 86 meV per spin above this order, with the structure held.", "In the model this order is stable against every small turn, so no spiral, canting or other order lies lower.", "Couplings that oppose this order cancel 36% of those that favour it. The Monte Carlo's figure is sensitive to errors in that share.", "The magnons are from linear spin-wave theory without anisotropy. The higher magnons would be broadened by the electrons' spin flips.", "The response is on a k-mesh of 486 points, with a smearing of 0.1 eV.", "A metal's distant couplings converge slowly. In our test on 142 metals of up to 16 atoms, by the force theorem, a k-mesh 1.5 times as fine, with the couplings faded out by 36 Å, changed the mean-field temperature by a median 1%. It changed those stiffnesses and magnon speeds that we would give as values by a median 3%, and one in ten by over 14%, and it reversed the order's stability against small turns in 9 of the metals."]}, "run_times": {"this_property": ["r²SCAN single point (10 atoms, 100 k-points, spin-polarised, light settings): 8 s on 4 vCPUs (AMD EPYC).", "r²SCAN single point with exchange couplings (10 atoms, 486 k-points, spin-polarised): 4.4 min on 8 vCPUs (Intel Xeon).", "UppASD, classical Heisenberg Monte Carlo temperature scan with the model's ground state and spin waves (4 spins and 2,444 couplings per cell, supercells of some thousands of spins): 4.5 min on 4 vCPUs (Intel Xeon).", "Together these used 53 vCPU-minutes."]}}